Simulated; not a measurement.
{"formula": "CaZnCo2F8", "space_group": "Cmmm", "property": "lattice thermal conductivity", "of": {"temperature_K": 300}, "method": {"name": "the phonons' Boltzmann equation with three-phonon, four-phonon and isotope scattering but none by spins, and wave-like tunnelling between branches, on forces from r²SCAN+U", "program": "The DFT code, phono3py 4.13 and FourPhonon 1.3, with our own scripts for the force constants", "known_error": "In our test of r²SCAN near 300 K on 7 crystals with such strongly damped phonons, it was typically a factor of 1.4 from the measured value, and mostly too low. None of those was a metal or a magnet, or held hydrogen."}, "notes": ["The crystal is taken as perfectly ordered, and any mixing of its elements on one kind of site, as in a solid solution, would usually lower the conductivity, and greatly if their masses differ widely.", "The conductivity is a mean over directions, for the perfect lattice as it is at 0 K, whether or not that survives to this temperature.", "The force constants were fitted to the forces in 58 randomly displaced supercells, with Born charges found by perturbation theory with PBEsol+U, on the crystal as relaxed in that, with a U of 3.32 eV on Co.", "The strongest bonds set the cubic forces' share, which says little of a loosely held atom.", "The carriers' medians are weighted by the heat that each mode carries, and that of the free path needn't be the product of the other two. These medians follow whichever modes still carry the heat, so more scattering can raise them.", "Branches are counted from the lowest at each wavevector.", "The phonons' mesh has 686 wavevectors, and a listed mode's share of the heat is that of all its equivalent wavevectors together. The modes nearest Γ also stand for the longer waves that the mesh misses, so their shares, and those of the lowest frequencies, depend on the mesh. The four-phonon rates are sampled at random, so the lifetime and share of a mode that is scattered mostly that way can be far off.", "Tunnelling between branches is in the conductivity, and is left out of the shares of the heat and of the medians.", "An element's sites are numbered in the order in which the structure lists them.", "The heat capacity and the diffusivity too are the vibrations' alone.", "Wavevectors q are in the reciprocal axes of the conventional cell.", "The remaining notes are on the crystal's structure and ground state.", "In our tests on five chlorides and bromides, the gap in r²SCAN with a U was up to 1.5 eV too narrow. We have tested no fluoride, whose gap may be several eV too narrow.", "r²SCAN+U can choose the wrong magnetic order, or give one to a crystal that really has none."], "caution": "Some of these results are doubtful; see the notes after them.", "values": {"conductivity_W_per_m_K": 4.0, "conductivity_by_axis_W_per_m_K": {"a": 3.9, "b": 3.0, "c": 5.1}, "isotopically_pure_conductivity_W_per_m_K": 4.0, "conductivity_in_100_nm_grains_W_per_m_K": 3.3, "conductivity_by_axis_within_one_100_nm_grain_W_per_m_K": {"a": 3.3, "b": 2.6, "c": 4.2}, "frequency_below_which_heat_is_carried_in_100_nm_grains_cm-1": {"50%": 91, "90%": 232}, "percent_of_heat_by_the_lowest_three_branches_in_100_nm_grains": 40, "lattice_thermal_diffusivity_mm2_per_s": 1.4, "isochoric_heat_capacity_MJ_per_m3_K": 2.84, "heat_carriers": {"median_free_path_nm": 7.8, "median_speed_km_per_s": 2.8, "median_lifetime_ps": 2.6, "percent_of_heat_capacity_that_carries_half_the_heat": 1.6}, "frequency_below_which_heat_is_carried_cm-1": {"50%": 71, "90%": 213}, "percent_of_heat_by_frequency_cm-1": {"0 to 50": 32, "50 to 100": 31, "100 to 150": 16, "150 to 200": 9, "200 to 250": 5, "250 to 300": 3, "over 300": 4}, "percent_of_heat_by_branch": {"1": 20, "2": 20, "3": 4, "4": 17, "5": 4, "6": 5, "7 to 36": 29}, "modes_that_carry_the_most_heat": [{"branch": 4, "at": "q = (0, 0, 1/7)", "equivalent_wavevectors": 2, "frequency_cm-1": 49, "speed_km_per_s": 6.6, "lifetime_ps": 21, "percent_of_heat": 4.2}, {"branch": 2, "at": "q = (1/7, 0, 0)", "equivalent_wavevectors": 2, "frequency_cm-1": 22, "speed_km_per_s": 3.1, "lifetime_ps": 56, "percent_of_heat": 2.3}, {"branch": 2, "at": "q = (0, 0, 1/7)", "equivalent_wavevectors": 2, "frequency_cm-1": 23, "speed_km_per_s": 3.1, "lifetime_ps": 51, "percent_of_heat": 2.3}, {"branch": 4, "at": "q = (1/7, 1/7, 1/7)", "equivalent_wavevectors": 8, "frequency_cm-1": 71, "speed_km_per_s": 5.8, "lifetime_ps": 4.9, "percent_of_heat": 2.2}, {"branch": 4, "at": "q = (1/7, 0, 1/7)", "equivalent_wavevectors": 4, "frequency_cm-1": 66, "speed_km_per_s": 6.2, "lifetime_ps": 6.7, "percent_of_heat": 2.0}, {"branch": 1, "at": "q = (1/7, 1/7, 1/7)", "equivalent_wavevectors": 8, "frequency_cm-1": 34, "speed_km_per_s": 2.8, "lifetime_ps": 18, "percent_of_heat": 1.9}, {"branch": 4, "at": "q = (0, 1/7, 1/7)", "equivalent_wavevectors": 4, "frequency_cm-1": 60, "speed_km_per_s": 5.7, "lifetime_ps": 7.5, "percent_of_heat": 1.8}, {"branch": 2, "at": "q = (1/7, 0, 1/7)", "equivalent_wavevectors": 4, "frequency_cm-1": 34, "speed_km_per_s": 3.3, "lifetime_ps": 22, "percent_of_heat": 1.8}], "heat_capacity_weighted_anharmonic_linewidth_percent_of_frequency": 5.3, "that_linewidth_without_four_phonon_scattering_percent": 3.5, "cubic_forces_at_classical_thermal_displacements_percent_of_harmonic": 23, "four_phonon_percent_of_heat_carrying_phonons_scattering": 20, "tunnelling_percent_of_conductivity": 16}, "structure": {"cell": {"a": 6.764, "b": 6.857, "c": 6.523}, "sites": [["Ca", "2a", 0, 0, 0], ["Zn", "2d", 0, 0, 0.5], ["Co", "4l", 0, 0.5, 0.2588], ["F", "4i", 0, 0.3212, 0], ["F", "4j", 0, 0.3027, 0.5], ["F", "8o", 0.2025, 0, 0.2707]], "relaxed_in": "r²SCAN+U (U = 2.3 eV on Co)", "starting_structure": "a calculated one from the Alexandria database"}, "ground_state": {"method": "r²SCAN+U", "program": "dft", "energy_above_hull_meV_per_atom": 37, "magnetic_order": "antiferromagnetic"}, "notes_on_the_results": {"notes": ["The forces are those of the antiferromagnetic state that was calculated, at 0 K. Its spins or orbitals then have less symmetry than the crystal, so the fit averages the force constants over their domains, and misses the harmonic forces by 1.3%. Heat that the spins carry is left out, and so is their scattering of phonons. That scattering would lower the lattice's part, above all where the spins are disordered. In our test at 300 K, MnF₂, MnO and MnTe, and NiO and Fe₂O₃ with a U, came out at 0.7 to 1.4 times their measured conductivities, but Cr₂O₃ at 3.4 times.", "The conductivity would be 32% higher without four-phonon scattering, and unchanged in the relaxation-time approximation.", "Our own correction for the longest sound waves, which phono3py's mesh samples poorly, gives 10% of the conductivity.", "The grains' walls are taken to scatter every phonon. The conductivity in grains includes 0.63 W/(m K) of tunnelling, which was calculated again with the walls' scattering added to the modes' widths. The values by axis within one grain include tunnelling.", "Tunnelling isn't calculated again for the mean values without four-phonon scattering and with one isotope of each element, but is held at 0.63 W/(m K).", "By the fitted force constants, the lowest optical mode at Γ is 37 cm⁻¹, with 100% of its kinetic energy on F (47% on F3 and 36% on F1); and the lowest mode of the waves that double the cell, at the zone-boundary point q = (1, 0, 0), is 50 cm⁻¹, moving the atoms mostly along a, with 48% of its kinetic energy on F (21% on F3 and 14% on F2) and 40% on Ca. Under 40 cm⁻¹ the fit can be off by tens of cm⁻¹, and can hide a weak instability. A mode can be low because its atoms are heavy, so these shares needn't show which atom is held most loosely.", "At 300 K its phonons are strongly damped. Heat then also shifts their frequencies, which is left out, and can change the value by a third or more.", "A separate calculation of its harmonic spectrum, by frozen waves, found no imaginary mode at its own wavevectors."]}, "run_times": {"this_property": ["Drawing of randomly displaced supercells: 2 s on 4 vCPUs (Intel Xeon).", "r²SCAN+U single point, 62 runs (spin-polarised): from 42 s (72 atoms, 4 k-points) to 4.6 min (120 atoms, 2×2×2 k-mesh) on 16 vCPUs (AMD EPYC), summing to 1.9 h.", "PBEsol+U single point, 4 runs (24 atoms, spin-polarised): from 8 s (16 k-points, light settings) to 23 s (32 k-points) on 4 vCPUs, summing to 58 s.", "PBEsol+U single point (24 atoms, 120 k-points, spin-polarised): 15 s on 16 vCPUs (AMD EPYC).", "PBEsol+U search for the lowest filling of the orbitals, 2 runs (24 atoms, 12 k-points, spin-polarised, light settings): 15 to 98 s each on 4 vCPUs (Intel Xeon).", "PBEsol+U relaxation (24 atoms, 32 k-points, spin-polarised, 5 steps): 11 s on 16 vCPUs (AMD EPYC).", "PBEsol+U single point with band energies, 2 runs (24 atoms, 120 k-points, spin-polarised): 20 s (bands at 30 k-points) and 37 s (bands at 93 k-points) on 16 vCPUs (AMD EPYC).", "PBEsol+U DFPT permittivity and Born charges with their ground state (24 atoms, 32 k-points, further k-points of its own for the field's response, spin-polarised): 73 s on 16 vCPUs (AMD EPYC).", "phono3py and FourPhonon, phonon Boltzmann transport with three-phonon scattering and randomly sampled four-phonon processes, after a fit of force constants to given forces (12 atoms, 686 three-phonon q-points): 4.2 min on 16 vCPUs (AMD EPYC).", "Together these used 32 vCPU-hours."]}}